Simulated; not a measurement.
{"material": "amorphous In₃₀Zn₂₉Sn₂₇Ge₁₄ oxide", "nominal_atomic_percent": {"Ge": 5.47, "In": 11.72, "O": 60.94, "Sn": 10.55, "Zn": 11.33}, "how_its_cells_were_made": "The learned potential PET-MAD-S 1.6 cooled 6 melts of about 102 atoms (starting temperature 3200 to 3900 K) at 70 to 87 K/ps, with its pressure corrected to DFT's, to 45% of their starting temperature, and then to 300 K in a few ps. VASP, in r²SCAN+rVV10 without spin, then relaxed each glass's atoms and volume at 0 K. Springs kept the hot anions from pairing. So fast a quench leaves more disorder than a real glass has, and the composition may really crystallise or unmix.", "cell": "Number 2 of 6. One cell's values scatter about the glass's.", "atoms_in_the_cell": {"Ge": 6, "In": 12, "O": 62, "Sn": 10, "Zn": 12}, "structure": {"method": "A learned potential's quench, last relaxed in r²SCAN+rVV10 by our DFT code.", "cubic_cell_side_angstrom": 10.978, "positions_angstrom": {"Ge": [[5.81, 4.08, 1.5], [3.24, 6.42, 3.64], [0.9, 6.33, 1.4], [8.97, 4.85, 9.44], [4.91, 1.88, 3.55], [4.29, 3.56, 8.8]], "In": [[3.21, 0.01, 6.26], [9.02, 7.96, 9.01], [2.01, 5.86, 9.44], [6.56, 7.1, 3.08], [8.75, 6.18, 1.08], [6.35, 8.67, 6.52], [4.35, 9.46, 3.2], [5.58, 5.15, 6.01], [10.88, 3.08, 0.22], [5.82, 0.35, 8.68], [7.87, 3.93, 4.38], [9.65, 9.23, 1.52]], "O": [[0.05, 1.0, 4.08], [7.85, 9.82, 5.63], [1.64, 3.04, 4.2], [5.5, 4.64, 9.4], [7.01, 8.52, 8.58], [5.96, 7.25, 10.95], [10.45, 5.56, 2.09], [1.25, 2.6, 1.65], [4.95, 9.81, 9.79], [3.66, 1.83, 2.35], [0.43, 8.0, 2.2], [1.17, 10.55, 2.13], [5.81, 8.55, 4.46], [9.79, 7.2, 7.12], [3.79, 7.08, 9.43], [9.48, 3.42, 3.16], [10.31, 9.63, 8.09], [6.72, 3.43, 6.21], [5.14, 10.47, 6.77], [6.25, 9.18, 1.97], [9.77, 6.39, 10.26], [0.21, 1.79, 9.62], [7.0, 5.79, 4.64], [2.79, 10.75, 4.2], [9.42, 1.59, 1.04], [8.33, 8.49, 0.05], [10.81, 9.56, 10.87], [4.07, 4.19, 7.14], [1.12, 3.91, 6.7], [7.24, 0.24, 10.33], [5.68, 0.31, 3.76], [2.63, 3.83, 9.33], [2.04, 5.6, 2.61], [7.76, 5.91, 8.72], [9.96, 1.39, 6.93], [2.1, 1.66, 6.74], [10.44, 4.47, 8.58], [0.01, 8.83, 5.07], [2.33, 9.31, 7.17], [8.15, 3.09, 9.0], [7.39, 0.86, 7.4], [9.33, 4.06, 6.05], [4.27, 2.11, 5.17], [1.27, 6.62, 7.65], [7.01, 5.33, 1.82], [1.15, 4.89, 0.2], [2.13, 10.17, 9.81], [3.52, 9.02, 1.34], [5.88, 3.34, 3.17], [6.3, 2.67, 0.61], [5.44, 6.89, 7.1], [1.84, 7.28, 0.17], [3.71, 5.17, 4.8], [8.79, 10.54, 2.79], [8.0, 1.72, 4.63], [4.28, 4.63, 0.95], [4.51, 1.87, 8.79], [0.09, 5.86, 4.84], [8.94, 4.06, 0.1], [4.57, 6.74, 2.55], [8.65, 7.6, 2.76], [2.84, 8.02, 4.17]], "Sn": [[9.32, 1.42, 3.13], [8.35, 2.59, 7.05], [2.84, 3.45, 5.74], [10.71, 5.39, 6.76], [0.55, 8.4, 6.93], [7.95, 2.07, 10.76], [1.72, 9.37, 0.59], [1.81, 1.27, 3.04], [5.82, 6.6, 9.05], [6.48, 9.26, 10.95]], "Zn": [[10.19, 7.32, 3.98], [0.31, 2.03, 5.75], [2.68, 3.78, 1.27], [3.35, 8.98, 8.91], [9.14, 10.63, 6.79], [1.33, 9.29, 3.76], [1.24, 2.69, 8.33], [0.2, 4.36, 3.59], [7.29, 9.82, 3.68], [6.6, 0.58, 5.59], [4.09, 7.19, 0.63], [0.29, 10.86, 9.43]]}}, "density": {"method": "The volume that VASP's r²SCAN+rVV10 gave after the learned potential's quench.", "known_error": "It was 4% from the measured density (root mean square) in 45 oxide glasses and dense films.", "g_per_cm3": 6.0}, "thermal_conductivity": {"method": "Calculated by the harmonic theory of Allen and Feldman, in r²SCAN+rVV10 without spin, by our plane-wave PAW DFT code. That relaxed the cell's atoms again at its volume, to 0.003 eV/Å, and found its force constants by perturbation theory, at 500 eV and Γ. They were interpolated to 4×4×4 wavevectors, with the long-ranged forces of the Born charges. A mode's diffusivity sums its couplings to the others by the heat flux, and we gave that sum's delta function a Gaussian's standard deviation of 0.97 meV, which is four spacings of the lower half of the modes. The modes have Bose–Einstein statistics, and the structure is frozen at every temperature. Anharmonicity, the long free paths of sound waves, any electrons' heat and a film's interfaces are left out.", "known_error": "It usually reads low, and it failed its check on films. For about 55 bulk oxide glasses at room temperature, it gave a median 0.8 of the measured value, and 0.65 to 1.1 for eight in ten. About a quarter of those were measured as diffusivities, which we multiplied by our own heat capacities. For 19 oxide and nitride films the median was 0.8 too, but that range was 0.5 to 1.6, and it predicted the changes between one laboratory's films no better than assuming none. In–Zn and In–Ga–Zn oxides read 0.45 to 0.75, and no oxide of Hf or Zr could be checked. Other temperatures are nearly unchecked, and the cold values can be much lower still, as Si₃N₄'s was at 100 K.", "at_300_k_w_per_m_k": 0.723, "along_x_y_and_z_at_300_k_w_per_m_k": [0.705, 0.736, 0.728], "by_temperature_w_per_m_k": {"100 K": 0.424, "150 K": 0.546, "200 K": 0.628, "250 K": 0.684, "300 K": 0.723, "400 K": 0.771, "500 K": 0.797, "600 K": 0.812}}, "dielectric_response": {"method": "Perturbation theory in r²SCAN+rVV10 by our DFT code, on a shifted 2×2×2 mesh, with the ions' part from the harmonic modes at Γ. One soft mode can dominate that part in a cell.", "known_error": "These weren't themselves checked against measurements. In 356 oxide cells both constants were a median 2% above those of a method in VASP, whose static constant erred by about 25% against measured oxides. That one was 1.6 to 1.8 times too high for five of nine films with much La or Zr, and only 0.4 to 0.6 of the four highest measured constants, those of Nb₂O₅, SrTa₂O₆, LaLuO₃ and a bismuth borate.", "electronic_dielectric_constant": 4.07, "static_dielectric_constant": 14.1, "mean_born_charges_e": {"Ge": 3.43, "In": 3.27, "O": -2.03, "Sn": 3.94, "Zn": 2.22}}, "run_times": ["r²SCAN+rVV10 relaxation, perturbation theory with a field and Allen–Feldman sums in our DFT code (102 atoms): 713 s on 16 vCPUs (AMD EPYC)."]}